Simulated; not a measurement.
{"formula": "MgZnO2", "space_group": "Pmc2_1", "property": "core-level shift in X-ray photoemission", "of": {"line": "O 1s", "reference": "IrO₂, in space group 136"}, "method": {"name": "r²SCAN without spin–orbit coupling, with a core electron taken out of one atom in a supercell of 64 atoms, and the valence electrons relaxed (ΔSCF). Our own script subtracts the reference crystal's result", "program": "VASP 6.6.1, with our DFT code and pydefect 0.10.1 for a charged supercell's images", "known_error": "In our tests on 16 lines of oxides with a gap, 11 shifts were 0.4 to 1.5 eV above the measured ones, by 1.1 on average, and the others, which were Ti's and those of the narrow-gap Bi₂O₂Se, were up to 0.8 below them."}, "notes": ["The hole leaves the supercell charged. The screening part includes a correction of +0.67 eV for its periodic images, with the electrons' permittivity of 3.3 to 3.4 that our DFT code gives in r²SCAN.", "Counted from the valence band's top, as the known error's measurements of such crystals are too, a shift tells as much of that top as of the atom's charge. Counted from the Fermi level, as most spectra are, the line would lie higher by up to that top's real distance from the conduction band. The top is r²SCAN's, whose error differs between kinds of state, so a small shift between two crystals with unlike tops may be the functional's.", "The sites of O are numbered as the structure lists them, and a value without a site is the mean over its atoms.", "A positive shift is a higher binding energy than the reference's. The initial-state part is from the level's depth in the ground state, and the screening part is positive where the hole is screened less well than in the reference. Satellites, vibrations and surfaces are left out.", "The level's depth is from the crystal's own cell, and the screening part from two runs of the supercell with the same settings, with the hole and without. There the hole's atom is a species of its own, and the others may have softer PAW files.", "The reference was calculated at its measured structure.", "The remaining notes are on the crystal's structure and ground state.", "The gap in r²SCAN is typically 20 to 30% too narrow, by our tests."], "structure": {"cell": {"a": 3.265, "b": 5.614, "c": 5.153}, "sites": [["Mg", "2a", 0, 0.1706, 0], ["Zn", "2b", 0.5, 0.3329, 0.5002], ["O", "2a", 0, 0.1638, 0.6163], ["O", "2b", 0.5, 0.3324, 0.1146]], "relaxed_in": "r²SCAN", "starting_structure": "an ordered model of a disordered alloy, made by putting other elements into a structure from the Materials Project or the Crystallography Open Database and relaxing it with the learned potential PET-OMat"}, "values": {"binding_energy_from_the_valence_band_top_eV": 528.41, "binding_energy_shift_eV": -1.59, "initial_state_part_eV": -3.56, "screening_part_eV": 1.96, "binding_energy_from_the_valence_band_top_by_site_eV": {"O1": 528.4, "O2": 528.41}, "binding_energy_shift_by_site_eV": {"O1": -1.6, "O2": -1.59}, "initial_state_part_by_site_eV": {"O1": -3.54, "O2": -3.57}, "screening_part_by_site_eV": {"O1": 1.94, "O2": 1.98}, "counted_from": "the valence band's top", "reference_counted_from": "the Fermi level"}, "ground_state": {"method": "r²SCAN", "program": "our DFT code", "energy_above_hull_meV_per_atom": 51, "magnetic_order": "none"}, "run_times": {"this_property": ["Our DFT code, r²SCAN DFPT permittivity and Born charges with their ground state (8 atoms, 180 k-points, further k-points of its own for the field's response): 11 s on 16 vCPUs (AMD EPYC).", "pydefect, image-charge correction: 2 s on 4 vCPUs (Intel Xeon).", "Its runs, timed or not, include those on its reference."]}}